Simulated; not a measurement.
{"formula": "GdFeC2", "space_group": "Amm2", "property": "relaxed structure and formation energy", "method": {"name": "r²SCAN", "program": "dft", "known_error": "On magnetic metals in our tests, it missed measured formation enthalpies by 0.08 eV per atom and volumes by 2% on average. Its competing phases and elements may have used one too. Put on one zero, their energies agreed within 0.13 meV per atom in nine of ten, but about one magnetic run in fifty ended in another state."}, "notes": ["A learned potential took the relaxation's first steps, and DFT finished it. No distortion of lower symmetry was looked for, except any that an order of spins or orbitals brings, so the crystal may be unstable against one.", "The hull is built from a list of measured and predicted phases of these elements, in the same method. Most of those were relaxed by a learned potential and then loosely by DFT, which in a few left the potential's cell as it was.", "In our tests the cohesive energies of 22 transition metals missed by 0.4 eV per atom on average, and a compound carries its elements' errors in proportion.", "A real form can lie above another if it is made at high pressure or temperature. DFT can also misrank two forms, as r²SCAN puts rutile above anatase, and hcp Co above bcc.", "r²SCAN puts the magnetic metals Cr, Fe and Co too low in energy beside many of their compounds, so one that has been made can seem unstable, most of all where that element is among its competing phases. In our tests, the formation energies of CoSb, Co₂P, Zr₂Co, HfCo₂, FeGe, FeSi and Cr₃Si lay about 0.1 to 0.2 eV per atom above measured ones, but those of Pt's alloys with Cr or Fe (CrPt₃, FePt, FePt₃ and Fe₃Pt) lay about as far below.", "r²SCAN can give a metal moments that are too large, or that the real one lacks, and can choose the wrong order."], "caution": "Some of these results are doubtful; see the notes after them.", "values": {"formation_energy_eV_per_atom": -0.236, "energy_above_hull_meV_per_atom": 19, "cohesive_energy_eV_per_atom": 6.21, "band_gap_eV": 0.0, "states_at_fermi_level_per_eV_per_atom": 0.09, "unenhanced_sommerfeld_coefficient_mJ_per_K2_per_mol_of_atoms": 0.21, "density_g_per_cm3": 7.71, "volume_Å3_per_atom": 12.77, "magnetic_order": "antiferromagnetic", "kind_of_order_is_decided_in_this_method": false, "net_moment_μB_per_formula_unit": 0.0, "dimensions_of_bonding": 3, "is_polar": true, "nearest_neighbours_Å": {"C–C": 1.41, "Fe–C": 1.92, "Gd–C": 2.63}, "neighbours": {"Gd": "8 C (4 at 2.63 and 4 at 2.78 Å) and 6 Fe (4 at 3.01 and 2 at 3.07 Å)", "Fe": "4 C (2 at 1.92 and 2 at 1.97 Å) and 6 Gd (4 at 3.01 and 2 at 3.07 Å)", "C": "1 C at 1.41 Å, 2 Fe at 1.92 and 1.97 Å and 4 Gd (2 at 2.63 and 2 at 2.78 Å)"}, "shortest_distances_of_other_pairs_Å": {"Gd–Gd": 3.73, "Fe–Fe": 3.73}, "lowest_mixture_of_other_formulas": [{"formula": "GdC2", "space_group": "Immm", "share_of_atoms": 0.75, "formation_energy_eV_per_atom": -0.339, "structure_is_from": "our own calculations"}, {"formula": "Fe", "share_of_atoms": 0.25}], "energy_above_that_mixture_meV_per_atom": 19}, "structure": {"cell": {"a": 3.807, "b": 4.535, "c": 5.919}, "sites": [["Gd", "2a", 0, 0, 0], ["Fe", "2b", 0.5, 0, 0.4067], ["C", "4e", 0.5, 0.1553, 0.7169]], "relaxed_in": "r²SCAN", "before_relaxation": {"source": "a calculated one from the Materials Project", "space_group": "Amm2", "cell": {"a": 3.696, "b": 4.552, "c": 5.985}, "sites": [["Gd", "2a", 0, 0, 0], ["Fe", "2b", 0.5, 0, 0.397], ["C", "4e", 0.5, 0.1541, 0.7066]]}}, "notes_on_the_results": {"notes": ["The states at the Fermi level are averaged over about 0.1 eV. Its bands overlap so little that this average may be what gives it most of them, so they and the Sommerfeld coefficient are only rough.", "The formation energy is relative to ferromagnetic hcp Gd, ferromagnetic bcc Fe and graphite.", "Another structure of this formula, one from our own calculations in space group Cc, lies 14 meV per atom below the crystal. That structure has a formation energy of −0.250 eV per atom and 12.6 Å³ per atom, and is listed with 8 atoms in its primitive cell. On its own mesh of k-points, that structure's gap is zero in r²SCAN.", "The relaxed crystal is itself among the listed phases, one from the Materials Project, and the Materials Project or the COD lists a sample in its space group.", "The magnetic order is undecided, since the lowest states are too close to rank with confidence.", "In its magnetic order, a distortion strains the crystal by up to 1.0% and shifts atoms by up to 0.02 Å, which is averaged out in the structure that is given.", "It has no gap, as the valence and conduction bands overlap, by at least 0.08 eV."]}, "run_times": {"relaxation_and_ground_state": ["r²SCAN single point, 12 runs (spin-polarised): from 7 s (4 atoms, 180 k-points) to 37 s (8 atoms, 512 k-points, light settings) on 4 vCPUs (AMD EPYC), summing to 3.8 min.", "r²SCAN single point, 12 runs (spin-polarised): from 10 s (8 atoms, 576 k-points, light settings) to 38 s (8 atoms, 980 k-points) on 16 vCPUs (AMD EPYC), summing to 3.7 min.", "r²SCAN relaxation, 4 runs (spin-polarised): from 12 s (4 atoms, 800 k-points, 6 steps) to 36 s (8 atoms, 350 k-points, 7 steps) on 16 vCPUs (AMD EPYC), summing to 99 s.", "r²SCAN single point with band energies, 3 runs (8 atoms, 980 k-points, spin-polarised): from 30 s (bands at 30 k-points) to 65 s (bands at 1,138 k-points) on 16 vCPUs (AMD EPYC), summing to 2.1 min.", "Together these used 2.3 vCPU-hours."]}}